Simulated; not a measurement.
{"formula": "Ca2Mo3O8", "space_group": "P-1", "property": "Bader charges", "method": {"name": "r²SCAN+U (U = 2.7 eV on Mo), with Bader's analysis of the density", "program": "our DFT code", "known_error": "In our tests on over 100 crystals, our DFT code's and VASP's mean charges of an element differed by 0.01 e in the median, and by about 0.3 e at most, in perchlorates, where our DFT code's match a calculation with all the electrons."}, "notes": ["Sites are numbered by element in the order of the structure's list, and are given only where an element's atoms differ by 0.05 e or more.", "A Bader charge is not an oxidation state: in a salt it's usually smaller, and in an alloy it also counts how the atoms share the space.", "Our own script averages the atoms' charges, and gives any maximum of the density on a bond between two like atoms of a non-metal or metalloid to those atoms.", "The remaining notes are on the crystal's structure and ground state.", "The gap in r²SCAN+U may be too narrow, but a U on Mo or W can also open a gap in a crystal that is really a metal.", "r²SCAN+U can choose the wrong magnetic order, or give one to a crystal that really has none.", "With a U, an order of the d orbitals can distort a crystal far more than it really does."], "caution": "The crystal's structure or ground state is in some doubt; see the notes after the results.", "values": {"mean_charges_e": {"Ca": 1.64, "Mo": 2.3, "O": -1.27}, "charges_of_unlike_sites_e": {"O1": -1.29, "O2": -1.29, "O3": -1.29, "O4": -1.22}, "mean_basin_volumes_Å3": {"Ca": 12.7, "Mo": 11.0, "O": 14.5}}, "structure": {"cell": {"a": 5.213, "b": 6.393, "c": 6.441, "alpha": 119.61, "beta": 107.75, "gamma": 90.31}, "sites": [["Ca", "2i", 0.1584, 0.7231, 0.4442], ["Mo", "1a", 0, 0, 0], ["Mo", "2i", 0.4926, 0.2627, 0.0075], ["O", "2i", 0.0988, 0.1048, 0.7779], ["O", "2i", 0.0991, 0.6765, 0.7897], ["O", "2i", 0.424, 0.0933, 0.2051], ["O", "2i", 0.438, 0.5913, 0.202]], "relaxed_in": "r²SCAN+U (U = 2.7 eV on Mo)", "starting_structure": "a calculated one from the Open Quantum Materials Database"}, "ground_state": {"method": "r²SCAN+U", "program": "our DFT code", "energy_above_hull_meV_per_atom": 46, "magnetic_order": "ferrimagnetic", "kind_of_order_is_decided_in_this_method": false}, "notes_on_the_results": {"notes": ["The remaining notes are on the crystal's structure and ground state.", "The crystal's relaxation began in space group Cm with 13 atoms in the primitive cell, and didn't keep that symmetry.", "Learned potentials relaxed some other structures of this formula and put them higher, and DFT didn't calculate them, so one may still be lower.", "The magnetic order is undecided, since the lowest states are too close to rank with confidence.", "A U works against bonds between atoms of Mo or W, and favours moments in their place: in our tests with r²SCAN, it removed the pairs of MoO₂'s measured structure, and took the real La₂Mo₂O₇ from 9 to 67 meV per atom above the hull. Here such atoms have moments and lie near enough to bond, so those moments, the structure and any gap may be false, and the crystal may seem more stable than it is."]}, "run_times": {"this_property": ["Our DFT code, r²SCAN+U single point with Bader charges (13 atoms, 252 k-points, spin-polarised): 40 s on 16 vCPUs (AMD EPYC)."]}}